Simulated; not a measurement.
{"material": "amorphous As₂₃Se₆₁Te₁₆", "family": "selector and phase-change alloys", "design": {"base": "Se", "second": "Te", "second_percent": 16, "third": "As", "third_percent": 23, "fourth": null, "fourth_percent": 0}, "nominal_atomic_percent": {"As": 23.0, "Se": 61.0, "Te": 16.0}, "method": "One cell of this glass, which learned potentials quenched from the melt and DFT then relaxed. One cell's values scatter about the glass's. The melts were cooled under a load, which was chosen to bring six trial glasses near their measured densities. So fast a quench leaves more disorder than a real glass has, and the composition may really crystallise or unmix. VASP then calculated the cells in r²SCAN+rVV10 at one k-point, without spin. A cell counts as relaxed if no force is over 0.15 eV/Å. A learned potential proposes how the ions follow a strain or a field, and directions in which it slides are pinned. That can leave one cell's modulus a fifth too high. The moduli are Voigt's averages, an upper bound. Neighbours are counted within 0.4 Å of the sum of their covalent radii but not across four-membered rings, and their means are over the atoms. The mean bond length averages each kind of bond's median. The formation energy is from the elements' crystals and molecules, whose runs had their own cutoff and k-meshes, with no correction. The electrons' responses are plain r²SCAN's. The spectrum is of independent electrons on a finer mesh, with the empty bands raised by HSE06's shift. Tauc's line is fitted where α is 100,000 to 400,000 per cm. The index is at 1550 nm, from that spectrum alone. The index leaves out the defects' absorption, below the Tauc gap or under 0.25 eV in r²SCAN. A nearly gapless cell's index can be a fifth from the others'.", "check_against_measurements": {"summary": "Against measurements on chalcogenide films and glasses, this method's mean error, and its root-mean-square error in a change, were: density 3% low and 4% (32 cases, and 1 with no value); Young's modulus 14% low and 20% (32 cases); index 7% high and 11% (18 cases); dielectric constant κ 4% high and 24% (8 cases, and 2 with no value); Tauc gap 22% low and 29% (27 cases). Over amorphous materials of all sorts, they were 1% high and 2% for 50 bond lengths, and 1% high and 13% for 53 coordination numbers. Between like materials the Tauc gap did no better than predicting no change. There were too few cases to judge dielectric constant κ. No formation energy or thermal conductivity was compared.", "properties": {"density": {"bar": "met", "least_change_taken_as_resolved": "10%"}, "Young's modulus": {"bar": "missed, with an error in a change of 20%, against a bar of 13% and 44% for predicting no change", "least_change_taken_as_resolved": "22%"}, "refractive index": {"bar": "missed, with an error in a change of 11%, against a bar of 3.5% and 22% for predicting no change", "least_change_taken_as_resolved": "13%"}, "mean bond length": {"bar": "missed, with an error in a change of 2.7% among films, against a bar of 2% and 22% for predicting no change", "least_change_taken_as_resolved": "4%"}, "mean coordination number": {"bar": "missed, with an error in a change of 13% (15% among films), against a bar of 10% and 69% for predicting no change", "least_change_taken_as_resolved": "17%"}}, "failed": {"Tauc gap, between like materials": "an error in a change of 29%, against a bar of 9% and 24% for predicting no change"}}, "atoms_in_the_cell": {"As": 22, "Se": 60, "Te": 16}, "density_g_per_cm3": 4.632, "youngs_modulus_gpa": 14.931, "mean_coordination": 2.245, "mean_bond_length_angstrom": 2.466, "formation_energy_ev_per_atom": 0.021, "static_dielectric_constant": 12.4, "refractive_index": 3.048, "tauc_gap_ev": 1.263, "bulk_modulus_gpa": 12.496, "shear_modulus_gpa": 5.739, "electronic_dielectric_constant": 8.751, "hse06_gap_between_levels_at_gamma_ev": 1.236, "failures": [], "structure_from_the_learned_potential": {"cubic_cell_side_angstrom": 14.454, "positions_angstrom": {"As": [[12.399, 7.251, 0.858], [5.525, 7.838, 12.307], [4.7, 5.308, 10.021], [12.33, 0.868, 2.46], [7.554, 5.823, 4.908], [2.286, 14.285, 8.861], [3.605, 12.841, 0.448], [9.666, 10.453, 8.967], [8.336, 4.511, 9.18], [8.117, 13.686, 8.422], [12.66, 1.713, 10.972], [1.1, 5.911, 0.56], [6.345, 1.293, 1.845], [12.849, 9.335, 7.81], [5.788, 1.888, 9.087], [0.054, 11.158, 10.422], [12.907, 11.103, 2.836], [10.321, 10.891, 0.012], [5.136, 3.001, 4.688], [4.51, 5.688, 2.603], [2.377, 9.647, 12.231], [0.456, 13.265, 1.548]], "Se": [[7.695, 8.066, 5.88], [11.633, 2.566, 12.986], [10.652, 7.637, 13.69], [3.842, 1.571, 6.13], [3.328, 12.335, 7.79], [9.577, 5.563, 14.123], [1.6, 10.668, 5.06], [11.812, 3.084, 9.26], [5.789, 13.73, 3.016], [6.875, 6.233, 2.66], [7.976, 2.415, 3.285], [1.886, 9.651, 9.895], [6.283, 7.774, 0.204], [14.154, 1.012, 0.8], [11.421, 9.284, 3.337], [0.49, 0.428, 7.37], [3.265, 7.824, 2.697], [13.377, 5.338, 14.213], [11.406, 12.103, 11.481], [8.281, 10.858, 13.257], [0.591, 2.094, 11.234], [10.521, 13.66, 8.419], [6.185, 5.521, 11.928], [7.699, 11.365, 7.793], [7.884, 2.35, 10.188], [4.364, 2.55, 2.458], [9.314, 2.522, 1.297], [5.857, 10.426, 3.628], [9.97, 13.849, 10.87], [13.854, 11.593, 5.037], [1.007, 6.823, 7.392], [2.926, 12.541, 5.501], [10.653, 9.876, 6.847], [2.301, 4.153, 13.874], [12.169, 8.698, 9.979], [9.946, 4.148, 12.318], [0.365, 9.793, 2.132], [14.014, 1.686, 3.929], [6.369, 8.593, 9.315], [1.383, 12.559, 13.927], [5.255, 14.261, 10.261], [3.162, 7.388, 12.508], [2.631, 13.775, 2.46], [4.144, 5.189, 4.954], [1.152, 13.31, 10.739], [4.491, 10.821, 12.414], [13.685, 11.595, 8.247], [14.22, 5.106, 8.29], [10.653, 0.969, 4.99], [14.444, 7.445, 5.281], [8.679, 8.363, 9.82], [1.318, 4.628, 2.619], [6.211, 4.978, 8.134], [4.092, 3.011, 10.369], [12.53, 2.036, 5.791], [9.824, 5.868, 4.142], [11.404, 3.07, 2.117], [4.238, 0.501, 13.872], [9.361, 3.757, 7.12], [10.567, 13.311, 0.396]], "Te": [[5.355, 8.971, 5.585], [10.693, 5.892, 6.606], [1.563, 2.637, 6.756], [10.858, 12.876, 5.629], [4.751, 9.47, 1.367], [5.824, 10.975, 10.109], [1.285, 4.518, 11.546], [7.211, 0.317, 6.218], [12.044, 5.721, 9.741], [6.955, 12.004, 0.765], [12.61, 13.476, 13.327], [8.266, 13.016, 4.27], [6.317, 14.235, 12.605], [13.816, 5.324, 4.094], [9.208, 10.382, 2.367], [13.855, 9.215, 14.303]]}}, "structure_relaxed_by_dft": {"cubic_cell_side_angstrom": 14.457, "positions_angstrom": {"As": [[12.25, 7.286, 0.638], [4.995, 7.61, 12.177], [4.303, 5.172, 9.758], [12.27, 1.033, 2.458], [7.446, 5.892, 4.897], [2.345, 14.337, 9.097], [3.531, 13.037, 0.486], [9.924, 10.641, 8.765], [8.025, 4.754, 9.162], [7.506, 13.46, 8.017], [12.78, 1.746, 11.086], [0.927, 5.885, 0.818], [6.621, 1.738, 1.584], [13.127, 9.46, 7.67], [5.754, 1.789, 9.043], [14.455, 11.166, 10.484], [13.104, 10.872, 3.065], [10.464, 10.768, 0.222], [5.313, 2.915, 4.928], [4.453, 5.403, 2.597], [2.345, 9.914, 12.157], [0.406, 13.225, 1.822]], "Se": [[7.648, 8.25, 5.567], [11.286, 2.526, 12.87], [10.933, 7.866, 13.131], [3.906, 1.415, 6.181], [3.586, 12.483, 8.009], [9.503, 6.013, 13.388], [1.698, 10.566, 5.443], [12.14, 3.084, 9.267], [6.317, 13.762, 1.69], [6.775, 6.097, 2.603], [8.208, 2.376, 3.244], [1.866, 9.7, 9.855], [6.016, 7.435, 14.403], [14.168, 0.884, 0.864], [11.82, 8.881, 3.651], [0.621, 0.342, 7.508], [3.218, 7.589, 2.876], [13.369, 5.381, 14.106], [10.842, 12.424, 11.537], [8.038, 10.729, 14.251], [0.653, 2.167, 11.552], [9.701, 14.369, 8.531], [5.583, 5.307, 11.813], [7.823, 11.051, 7.628], [7.564, 2.721, 10.372], [4.566, 2.278, 2.695], [9.537, 3.256, 1.414], [5.816, 10.408, 2.956], [9.434, 14.244, 10.851], [14.005, 11.579, 5.216], [1.489, 6.608, 7.501], [3.104, 12.446, 5.734], [10.862, 9.681, 6.746], [2.421, 4.453, 13.958], [12.567, 8.673, 9.843], [10.061, 4.306, 11.879], [0.574, 9.585, 2.374], [14.013, 1.397, 4.033], [7.01, 8.444, 9.849], [1.274, 12.363, 14.217], [5.518, 14.435, 10.669], [2.644, 7.613, 12.846], [2.637, 13.657, 2.645], [4.059, 5.016, 4.953], [1.134, 13.291, 10.895], [4.616, 10.796, 12.409], [13.589, 11.777, 8.35], [0.081, 4.994, 8.364], [10.619, 0.798, 5.097], [0.535, 7.263, 5.355], [9.351, 8.685, 10.109], [1.086, 4.261, 2.611], [5.949, 4.977, 7.941], [3.773, 2.859, 9.945], [12.541, 1.753, 5.932], [9.735, 5.791, 4.245], [11.658, 3.369, 2.302], [3.317, 0.798, 13.916], [9.316, 3.754, 7.38], [10.724, 13.057, 0.928]], "Te": [[5.422, 9.348, 5.174], [10.615, 5.859, 6.722], [1.611, 2.539, 6.617], [10.943, 12.648, 5.601], [4.334, 9.009, 1.125], [6.016, 10.766, 10.197], [1.322, 4.627, 11.656], [7.075, 14.176, 5.542], [12.315, 5.759, 9.671], [7.234, 13.125, 13.776], [12.256, 13.56, 13.352], [8.676, 12.248, 4.097], [5.534, 1.323, 12.855], [13.906, 5.264, 4.301], [9.653, 9.596, 2.465], [13.967, 9.248, 0.079]]}}, "run_times": ["melt and quench on a learned NEP in LAMMPS, and an anneal on PET-MAD-S 1.6, 6 runs (98 to 102 atoms): 677 to 891 s each on 4 vCPUs (AMD EPYC, Intel Xeon).", "r²SCAN+rVV10 relaxation in VASP, 6 runs (98 to 102 atoms): 1,171 to 3,201 s each on 16 vCPUs (AMD EPYC, Intel Xeon).", "r²SCAN response to a field in VASP, 3 runs (98 to 102 atoms): 1,484 to 3,134 s each on 16 vCPUs (AMD EPYC).", "r²SCAN+rVV10 force constants in VASP, 3 runs (98 to 102 atoms): 444 to 1,125 s each on 16 vCPUs (AMD EPYC, Intel Xeon).", "r²SCAN+rVV10 elastic constants in VASP, 6 runs (98 to 102 atoms): 730 to 1,193 s each on 16 vCPUs (AMD EPYC, Intel Xeon).", "HSE06 levels in VASP, 4 runs (98 to 102 atoms): 212 to 231 s each on 16 vCPUs (AMD EPYC, Intel Xeon).", "r²SCAN optical spectrum in VASP, 4 runs (98 to 102 atoms): 521 to 1,200 s each on 16 vCPUs (AMD EPYC, Intel Xeon).", "r²SCAN response to a field in VASP, with no result: 111 s on 16 vCPUs (AMD EPYC)."]}